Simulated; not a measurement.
{"formula": "Mg2Ni3Rh", "space_group": "R-3m", "property": "surface energy and work function", "of": {"face": "(1 0 -1 1)", "termination": "half a plane of Ni, with Mg at 0.48 Å beneath it as cut"}, "method": {"name": "r²SCAN on a slab", "program": "dft", "known_error": "In our r²SCAN tests on four faces of Fe and Ni, work functions were 0.25 to 1.0 eV too low, and Fe's mean surface energy matched measurement; other magnets' are untested."}, "notes": ["The slab was started in the crystal's magnetic order, and no other was tried at the face.", "The surface stress is rough: in our test on one face of a metal, it went from 0.8 to 1.9 N/m with the mesh and the thickness.", "The cut leaves half of one plane on each side, and a face that ends in a whole plane can have very different values.", "The cut breaks 33.8 Mg–Ni (2.83 to 2.93 Å), 14.5 Mg–Mg (2.95 to 3.05 Å), 9.7 Mg–Rh (2.81 Å), 9.7 Ni–Ni (2.39 Å) and 4.8 Ni–Rh (2.47 Å) bonds per nm², for the two new faces together.", "The slab is bare and stoichiometric. A learned potential (PET-OMat) chose its cut and starting positions, from which r²SCAN relaxed it. A reconstruction may have been missed, and no other thickness was tried."], "caution": "The crystal's structure or ground state is in some doubt; see the notes after the results.", "structure": {"cell": {"a": 4.774, "c": 12.324}, "sites": [["Mg", "6c", 0, 0, 0.3762], ["Ni", "9d", 0.5, 0, 0.5], ["Rh", "3a", 0, 0, 0]], "relaxed_in": "r²SCAN", "starting_structure": "a calculated one from the Alexandria database", "slab": {"atoms": 36, "thickness_A": 11.8, "surface_cell": {"a": 4.77, "b": 8.67, "gamma": 90.0}}}, "values": {"surface_energy_J_per_m2": 1.82, "work_function_eV": 3.46, "tensile_surface_stress_averaged_over_directions_N_per_m": 1.5, "outer_atoms_move_out_from_slab_middle_A": {"Ni": -0.07}}, "ground_state": {"method": "r²SCAN", "program": "dft", "energy_above_hull_meV_per_atom": 29, "magnetic_order": "ferromagnetic", "kind_of_order_is_decided_in_this_method": false}, "notes_on_the_results": {"notes": ["Another cut of this face gives 1.83 J/m², as the mean of its two sides.", "The remaining notes are on the crystal's structure and ground state.", "The crystal lies 29 meV per atom above another structure of this formula, one built by analogy with a form of Mg₂Ni₃Al, in space group P6_3/mmc.", "The magnetic order is undecided, since the lowest states are too close to rank with confidence. DFT often gives a metal weak moments that the real one lacks, so this one's may not be real."]}, "run_times": {"this_property": ["The learned potential PET-OMat, first guess at the structure, which DFT may not use (6 atoms): 8 s on 4 vCPUs (AMD EPYC).", "The learned potential PET-OMat, screening and relaxations of candidate slabs, 4 runs (at most 96 atoms): from 35 s (1 face) to 3.0 min (12 faces) on 16 vCPUs, summing to 5.0 min.", "r²SCAN relaxation in a fixed cell, 6 runs (spin-polarised, cell with vacuum, 4 steps): from 20 s (18 atoms, 64 k-points) to 2.2 min (36 atoms, 40 k-points) on 16 vCPUs, summing to 8.1 min.", "r²SCAN single point, 18 runs (spin-polarised): from 29 s (6 atoms, 2,304 k-points) to 2.5 min (36 atoms, 84 k-points, cell with vacuum) on 16 vCPUs (AMD EPYC), summing to 23 min.", "Together these used 9.7 vCPU-hours.", "These runs were for 6 cuts of its faces together."]}}